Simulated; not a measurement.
{"formula": "SrLaFe2O6", "space_group": "P2_1/m", "property": "band gap", "method": {"name": "HSE06, without phonons or spin–orbit coupling", "program": "dft", "known_error": "In our tests HSE06 left no gap in two magnets that are measured to have one of about 1 eV or more."}, "notes": ["The calculation keeps the crystal's symmetry, so it could miss a gap that needs orbitals or charges to order, or atoms to pair.", "The remaining notes are on the crystal's structure and ground state.", "r²SCAN+U can choose the wrong magnetic order, or give one to a crystal that really has none."], "caution": "The crystal's structure or ground state is in some doubt; see the notes after the results.", "values": {"band_gap_eV": 0.0, "sizes_of_the_largest_moments_within_atomic_spheres_μB": {"Fe": 3.79, "O": 0.12}}, "structure": {"cell": {"a": 5.499, "b": 7.753, "c": 5.534, "beta": 89.66}, "sites": [["Sr", "2e", 0.0048, 0.25, 0.5052], ["La", "2e", 0.507, 0.25, 0.0023], ["Fe", "2a", 0, 0, 0], ["Fe", "2d", 0.5, 0, 0.5], ["O", "2e", 0.5142, 0.25, 0.4484], ["O", "2e", 0.9798, 0.25, 0.0447], ["O", "4f", 0.2496, 0.517, 0.2502], ["O", "4f", 0.2636, 0.0324, 0.7636]], "relaxed_in": "r²SCAN+U (U = 2.5 eV on Fe)", "starting_structure": "a guess, made by putting other elements into another crystal's structure, and relaxing or resizing it with learned potentials"}, "ground_state": {"method": "r²SCAN+U", "program": "dft", "energy_above_hull_meV_per_atom": 7, "band_gap_eV": 0.0, "magnetic_order": "antiferromagnetic", "kind_of_order_is_decided_in_this_method": false}, "notes_on_the_results": {"notes": ["The remaining notes are on the crystal's structure and ground state.", "The magnetic order is undecided, since the lowest states are too close to rank with confidence.", "In its magnetic order, a distortion shifts atoms by up to 0.01 Å, which is averaged out in the structure that is given.", "The crystal comes out as a metal with its U, which suits insulators: a U favours moments, and an order of charges or orbitals that would open a gap can be missed."]}, "run_times": {"this_property": ["HSE06 single point with band energies, 2 runs (40 atoms, 36 k-points, bands at 12 k-points, spin-polarised): 3.8 to 5.2 min each on 32 vCPUs (AMD EPYC).", "PBEsol+U single point, 2 runs (40 atoms, 9 k-points, spin-polarised): 24 to 31 s each on 4 vCPUs (AMD EPYC).", "PBEsol+U search for the lowest filling of the orbitals (40 atoms, 9 k-points, spin-polarised, light settings): 1.7 min on 4 vCPUs (AMD EPYC).", "Together these used 5.0 vCPU-hours."]}}